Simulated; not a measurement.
{"formula": "ScTe", "space_group": "P4/nmm", "property": "plasma frequency and Fermi velocity", "method": {"name": "r²SCAN+rVV10", "program": "The DFT code and BoltzTraP2 26.3.1", "known_error": "In our tests on 28 metals, its plasma frequencies missed the measured ones by 13% in the median and were mostly too high, most of all in the magnets Fe and FeSn, at 1.7 and 2.6 times the measured."}, "notes": ["BoltzTraP2 interpolated the bands from 196 irreducible k-points. The sums over the Fermi surface are at 300 K, without spin–orbit coupling. The plasma frequency is Drude's, unscreened. All electrons are taken to have one mean free path λ, which isn't calculated. Correlations that make electrons heavier are left out."], "caution": "The crystal's structure or ground state is in some doubt; see the notes after the results.", "structure": {"origin_choice": 2, "cell": {"a": 4.019, "c": 6.209}, "sites": [["Sc", "2c", 0.25, 0.25, 0.18], ["Te", "2c", 0.25, 0.25, 0.7119]], "relaxed_in": "r²SCAN+rVV10", "starting_structure": "a calculated one from the Alexandria database"}, "values": {"plasma_frequency_eV": 3.57, "rms_fermi_velocity_1e5_m_per_s": 4.48, "resistivity_times_mean_free_path_1e-16_ohm_m2": 18.3, "lowest_plasma_frequency_eV": 1.73, "highest_plasma_frequency_eV": 4.2, "resistivity_times_mean_free_path_along_best_axis_1e-16_ohm_m2": 13.8, "resistivity_times_mean_free_path_along_worst_axis_1e-16_ohm_m2": 52.0}, "ground_state": {"method": "r²SCAN+rVV10", "program": "dft", "energy_above_hull_meV_per_atom": 59, "magnetic_order": "none"}, "notes_on_the_results": {"notes": ["The plasma frequency is 4.20 eV in the ab plane and 1.73 along c, with a root mean square of 3.57. On their own k-mesh, these sums have 0.61 states per eV and atom at the Fermi level.", "The resistivity times λ is 13.8 × 10⁻¹⁶ Ω m² in the ab plane and 52.0 along c, with a harmonic mean of 18.3.", "The remaining notes are on the crystal's structure and ground state.", "The crystal lies 59 meV per atom above another structure of this formula, one from the Materials Project in space group P6_3/mmc."]}, "run_times": {"this_property": ["r²SCAN+rVV10 single point with band energies, 3 runs (4 atoms, 490 k-points): from 7 s (bands at 84 k-points) to 15 s (bands at 320 k-points) on 4 vCPUs (AMD EPYC), summing to 31 s.", "BoltzTraP2, band interpolation and Boltzmann transport, 2 runs (4 atoms, 4 bands): 4 s (84 irreducible k-points) and 4 s (196 irreducible k-points) on 4 vCPUs (AMD EPYC).", "Together these used 2.6 vCPU-minutes."]}}